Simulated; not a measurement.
{"series": "Loss of X from GaFX2 as a radical, in the gas", "what_changes": "the ligand X", "about": "These values are gathered from the members' own records, and the series may have further members that aren't given here. A pair of members is compared in the methods that have both. The methods disagree on it if two put it in opposite orders, each by more than any stated margin, and it's otherwise too close to tell if one is within that margin. Signs are counted likewise. A percentage is null where the mean size is within the margin. Agreement between methods doesn't show that they're right.", "quantities": [{"quantity": "the reaction's enthalpy at 298 K, in kJ/mol", "methods_and_checks": ["Single points, in Gaussian bases, on PBE0-D3(BJ) structures, with shared vibrational and spin–orbit terms. CCSD(T) is in a triple-zeta basis, with MP2's correction to quadruple zeta. A member may never have been made. The check that follows covers only the members that are marked as within it. On 36 measured main-group bond enthalpies (nearly all to H, halogens or alkyls, and none of them to Ga or In), ωB97M-V is off by a mean of 10 kJ/mol (3.1%), and passes the marks that were set beforehand."], "members": [{"member": "GaH2F (X = H)", "ωB97M-V": 328.6, "PBE0-D3(BJ)": 315.5, "r²SCAN-D4": 317.7, "ωB97M(2)": 330.3, "CCSD(T)": 335.6}, {"member": "GaMe2F (X = Me)", "ωB97M-V": 314.6, "PBE0-D3(BJ)": 305.4, "r²SCAN-D4": 289.9, "ωB97M(2)": 318.9, "CCSD(T)": 318.5}, {"member": "GaFCl2 (X = Cl)", "ωB97M-V": 399.9, "PBE0-D3(BJ)": 395.4, "r²SCAN-D4": 396.7, "ωB97M(2)": 402.0, "CCSD(T)": 403.7}, {"member": "GaF(OH)2 (X = OH, hydroxo)", "ωB97M-V": 415.0, "PBE0-D3(BJ)": 404.5, "r²SCAN-D4": 402.6, "ωB97M(2)": 423.2, "CCSD(T)": 428.9}], "agreement": {"margin": 4.0, "all methods": {"on_each_member's_sign": {"agree": 4, "disagree": 0}, "on_each_pair's_order": {"agree": 6, "disagree": 0}}, "PBE0-D3(BJ) against ωB97M-V": {"on_each_member's_sign": {"agree": 4, "disagree": 0}, "on_each_pair's_order": {"agree": 6, "disagree": 0}, "mean_difference": -9.33, "mean_absolute_difference_as_percent_of_the_mean_size": 2.6, "mean_absolute_difference_in_changes_between_members_as_percent_of_their_mean_size": 7.3}, "r²SCAN-D4 against ωB97M-V": {"on_each_member's_sign": {"agree": 4, "disagree": 0}, "on_each_pair's_order": {"agree": 6, "disagree": 0}, "mean_difference": -12.8, "mean_absolute_difference_as_percent_of_the_mean_size": 3.5, "mean_absolute_difference_in_changes_between_members_as_percent_of_their_mean_size": 17.7}, "ωB97M(2) against ωB97M-V": {"on_each_member's_sign": {"agree": 4, "disagree": 0}, "on_each_pair's_order": {"agree": 6, "disagree": 0}, "mean_difference": 4.07, "mean_absolute_difference_as_percent_of_the_mean_size": 1.1, "mean_absolute_difference_in_changes_between_members_as_percent_of_their_mean_size": 5.8}, "CCSD(T) against ωB97M-V": {"on_each_member's_sign": {"agree": 4, "disagree": 0}, "on_each_pair's_order": {"agree": 6, "disagree": 0}, "mean_difference": 7.15, "mean_absolute_difference_as_percent_of_the_mean_size": 2.0, "mean_absolute_difference_in_changes_between_members_as_percent_of_their_mean_size": 9.0}}}, {"quantity": "the length of the bond that breaks, in Å", "methods_and_checks": ["Relaxed in PBE0-D3(BJ), in the DFT code. On 33 measured gas-phase bond lengths, PBE0-D3(BJ) is off by a mean of 0.009 Å (0.5%), and passes the marks that were set beforehand."], "members": [{"member": "GaH2F (X = H)", "PBE0-D3(BJ)": 1.54}, {"member": "GaMe2F (X = Me)", "PBE0-D3(BJ)": 1.941}, {"member": "GaFCl2 (X = Cl)", "PBE0-D3(BJ)": 2.094}, {"member": "GaF(OH)2 (X = OH, hydroxo)", "PBE0-D3(BJ)": 1.753}]}]}